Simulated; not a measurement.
{"formula": "Y5AuSn3", "space_group": "P6_3/mcm", "property": "Mössbauer parameters", "of": {"nucleus": "197Au"}, "method": {"name": "r²SCAN", "program": "dft", "known_error": "Those of linear gold(I) were 11 to 38% too small, and those of square-planar gold(III) up to 1.9 mm/s off, most of all where the measured one is near zero. These runs use the DFT code's usual PAW data, as the ground state did."}, "notes": ["The hyperfine field rests on the calculated magnetic order, leaves out its orbital and dipolar parts, which can be as large, and isn't given as a value. It has hardly been tested at this nucleus, and may be several times off.", "Spin–orbit coupling is left out, which can move the gradients at and beside Au and Sn. In our tests it moved some heavy elements' by next to nothing, and Bi's in Bi₂Se₃ by over half.", "The gradients are those of the magnetic state, whose order, uneven filling of the orbitals or slight distortion can give a site a gradient or an asymmetry that the structure's symmetry forbids.", "The line was fitted to shifts from −1.47 to +2.45 mm/s, so one outside that range may be further off."], "caution": "The crystal's structure or ground state is in some doubt; see the notes after the results.", "values": {"sites": {"Au": {"isomer_shift_mm_per_s": null, "quadrupole_splitting_mm_per_s": -1.71, "Vzz_1e21_V_per_m2": -16.1, "asymmetry": 0, "Vzz_axis": "along c", "contact_hyperfine_field_T": null}}}, "structure": {"cell": {"a": 9.152, "c": 6.703}, "sites": [["Y", "4d", "1/3", "2/3", 0], ["Y", "6g", 0.2644, 0, 0.25], ["Au", "2b", 0, 0, 0], ["Sn", "6g", 0.6114, 0, 0.25]], "relaxed_in": "r²SCAN", "starting_structure": "a guess, made by putting other elements into another crystal's structure, and relaxing or resizing it with learned potentials"}, "ground_state": {"method": "r²SCAN", "program": "dft", "energy_above_hull_meV_per_atom": 15, "magnetic_order": "ferromagnetic", "kind_of_order_is_decided_in_this_method": false}, "notes_on_the_results": {"notes": ["The parameters are for atoms at rest. Velocities are for the γ ray of 77.3 keV. The splitting has the sign of eQVzz, for the ground level's tabulated quadrupole moment Q of +547 mb (Stone, IAEA, INDC(NDS)-0833, 2021).", "At Au the isomer shift comes out as +8.23 mm/s.", "At Au the calculation gives a contact hyperfine field of −17.8 T, counted as positive along the crystal's net spin moment.", "By Löwdin's projections in the DFT code, Au's d orbitals hold 9.63 electrons, and dxy + dx²−y² − (dxz + dyz)/2 − dz² is +0.01, with z along the axis of Vzz. These counts move charge from anions to cations, so they compare only between sites with like neighbours, and to about 0.03 electron. A positive imbalance makes Vzz more positive, but uneven p orbitals, which aren't counted, often outweigh it.", "The isomer shift is against a source in Pt, from the density at the nucleus by a straight line that is fitted to the measured shifts of 12 sites. It misses those by nearly a fifth of their range, so the shift isn't given as a value.", "The remaining notes are on the crystal's structure and ground state.", "The magnetic order is undecided, since the lowest states are too close to rank with confidence. DFT often gives a metal weak moments that the real one lacks, so this one's may not be real."]}, "run_times": {"this_property": ["r²SCAN single point with electric field gradients (18 atoms, 490 k-points, spin-polarised): 4.9 min on 16 vCPUs (Intel Xeon).", "r²SCAN single point with electric field gradients on a coarser k-mesh as a check (18 atoms, 288 k-points, spin-polarised): 13 min on 4 vCPUs (Intel Xeon).", "r²SCAN single point, 2 runs (18 atoms, 288 k-points, spin-polarised): 88 s to 3.4 min each on 16 vCPUs (AMD EPYC).", "Together these used 3.4 vCPU-hours."]}}